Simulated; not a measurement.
{"formula": "Ca3YIn4", "space_group": "P4/mmm", "property": "Bader charges", "method": {"name": "r²SCAN, with Bader's analysis of the density", "program": "our DFT code", "known_error": "In our tests on over 100 crystals, our DFT code's and VASP's mean charges of an element differed by 0.01 e in the median, and by about 0.3 e at most, in perchlorates, where our DFT code's match a calculation with all the electrons."}, "notes": ["A Bader charge is not an oxidation state: in a salt it's usually smaller, and in an alloy it also counts how the atoms share the space.", "Our own script averages the atoms' charges, and gives any maximum of the density on a bond between two like atoms of a non-metal or metalloid to those atoms.", "Electrons between the atoms, as in an electride, count as an atom's unless the density has a maximum there."], "values": {"mean_charges_e": {"Ca": 1.31, "Y": 1.43, "In": -1.34}, "mean_basin_volumes_Å3": {"Ca": 15.5, "Y": 18.8, "In": 39.3}}, "structure": {"cell": {"a": 3.8, "c": 15.411}, "sites": [["Ca", "1a", 0, 0, 0], ["Ca", "2g", 0, 0, 0.2525], ["Y", "1b", 0, 0, 0.5], ["In", "2h", 0.5, 0.5, 0.1275], ["In", "2h", 0.5, 0.5, 0.3799]], "relaxed_in": "r²SCAN", "starting_structure": "a calculated one from the Alexandria database"}, "ground_state": {"method": "r²SCAN", "program": "our DFT code", "energy_above_hull_meV_per_atom": 6, "magnetic_order": "none"}, "run_times": {"this_property": ["Our DFT code, r²SCAN single point with Bader charges (8 atoms, 392 k-points): 24 s on 4 vCPUs (AMD EPYC)."]}}